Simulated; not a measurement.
{"formula": "Cs3CoCl5", "space_group": "I4/mcm", "property": "lattice thermal conductivity", "of": {"temperature_K": 300}, "method": {"name": "the phonons' Boltzmann equation with three-phonon, four-phonon and isotope scattering but none by spins, and wave-like tunnelling between branches, on forces from r²SCAN+U+rVV10", "program": "The DFT code, phono3py 4.13 and FourPhonon 1.3, with our own scripts for the force constants", "known_error": "In our tests near 300 K, some in PBEsol, crystals that were too anharmonic for this method or had imaginary modes came out at 0.3 to 4 times the measured value."}, "notes": ["The forces are those of the ferromagnetic state that was calculated, at 0 K. Heat that the spins carry is left out, and so is their scattering of phonons. That scattering would lower the lattice's part, above all where the spins are disordered. In our test at 300 K, MnF₂, MnO and MnTe, and NiO and Fe₂O₃ with a U, came out at 0.7 to 1.4 times their measured conductivities, but Cr₂O₃ at 3.4 times.", "An element's sites are numbered in the order in which the structure lists them.", "Wavevectors q are in the reciprocal axes of the conventional cell.", "The remaining notes are on the crystal's structure and ground state.", "In our tests on five chlorides and bromides, the gap in r²SCAN with a U was up to 1.5 eV too narrow.", "r²SCAN+U+rVV10 can choose the wrong magnetic order, or give one to a crystal that really has none."], "caution": "Some of these results are doubtful; see the notes after them.", "values": {"conductivity_W_per_m_K": null}, "structure": {"cell": {"a": 9.081, "c": 14.465}, "sites": [["Cs", "4a", 0, 0, 0.25], ["Cs", "8h", 0.1609, 0.6609, 0], ["Co", "4b", 0, 0.5, 0.25], ["Cl", "4c", 0, 0, 0], ["Cl", "16l", 0.1429, 0.6429, 0.3423]], "relaxed_in": "r²SCAN+U+rVV10 (U = 2.3 eV on Co)", "starting_structure": "a measured one from the Crystallography Open Database"}, "ground_state": {"method": "r²SCAN+U+rVV10", "program": "dft", "energy_above_hull_meV_per_atom": 0, "magnetic_order": "ferromagnetic", "kind_of_order_is_decided_in_this_method": false}, "notes_on_the_results": {"notes": ["The conductivity isn't settled, since in displacements as large as thermal motion's at 300 K the cubic forces are 30.2% of the harmonic ones, and we trust force constants of the lattice at rest only up to 30%. The fitted force constants give no imaginary phonon.", "Its phonons' widths are on average 8.5% of their frequencies, where we trust this perturbation theory only up to 8%. Without four-phonon scattering, whose calculated rates are unsure once they are so high, the mean width would be 5.4%. The solution itself came to 0.41 W/(m K), as a mean over directions. That and the figures below may be far off, and count as no values. In our tests, crystals that were too anharmonic mostly came out at 0.4 to 0.9 times their measured conductivities, but CuI at 4 times. The force constants were fitted to the forces in 66 randomly displaced supercells, with Born charges found by perturbation theory with PBEsol+U, on the crystal as relaxed in that, with a U of 3.32 eV on Co.", "By direction, the solution came to 0.37 W/(m K) in the plane of a and b, and 0.48 along c.", "The heat capacity is 1.20 MJ/(m³ K). In displacements as large as classical thermal motion's, the cubic forces are 30% of the harmonic ones. The strongest bonds set that figure, which says little of a loosely held atom. Over all the modes, most of which carry little heat, the phonons' widths are on average 8.5% of their frequencies, and would be 5.4% without four-phonon scattering. Four-phonon collisions make 18% of the scattering of those that carry the heat.", "Half of the heat is carried by phonons below 26 cm⁻¹, and nine tenths below 62, in a spectrum that reaches 332 and whose widest gap runs from 150 to 287. Half is carried by free paths of over 5.8 nm, in modes that hold 0.98% of the heat capacity. Half is carried by phonons that are faster than 1.5 km/s, and half by those that live longer than 3.6 ps. These medians follow whichever modes still carry the heat, so more scattering can raise them.", "By frequency, in steps of 10 cm⁻¹ from zero, the shares of the heat are 7, 25, 26, 17, 7, 6, 2, 3 and 2%, with 4% above 90. By branch, counted from the lowest at each wavevector, the first 6 carry 22, 23, 23, 6, 2 and 1%, and the other 48 together 22%.", "These are the 8 modes with the largest shares of the heat on this mesh of 490 wavevectors, each with its number of equivalent wavevectors, its frequency, speed and lifetime, and their joint share: branch 3 at q = (1/7, 0, 1/5), ×8, 21 cm⁻¹, 2.9 km/s, 7.4 ps, 4.2%; branch 3 at q = (1/7, 0, 0), ×4, 14 cm⁻¹, 2.6 km/s, 12 ps, 3.3%; branch 3 at q = (0, 0, 1/5), ×2, 12 cm⁻¹, 2.7 km/s, 25 ps, 3.1%; branch 2 at q = (1/7, 0, 0), ×4, 10 cm⁻¹, 1.9 km/s, 18 ps, 2.9%; branch 1 at q = (1/7, 0, 0), ×4, 9 cm⁻¹, 1.7 km/s, 22 ps, 2.7%; branch 2 at q = (1/7, 0, 1/5), ×8, 13 cm⁻¹, 1.7 km/s, 13 ps, 2.6%; branch 3 at q = (1/7, 1/7, 1/5), ×8, 26 cm⁻¹, 2.8 km/s, 5.3 ps, 2.5%; branch 3 at q = (1/7, 1/7, 0), ×4, 21 cm⁻¹, 2.7 km/s, 8.4 ps, 2.1%. The modes nearest Γ also stand for the longer waves that the mesh misses, so their shares, and those of the lowest frequencies, depend on the mesh. The four-phonon rates are sampled at random, so the lifetime and share of a mode that is scattered mostly that way can be far off.", "It would be 17% higher without four-phonon scattering, the same with one isotope of each element, and the same by relaxation times. Tunnelling between modes gives 36% of it, or 0.15 W/(m K), which is left out of the shares of the heat above. Our own correction for the longest sound waves, which phono3py's mesh samples poorly, gives 8% of the conductivity. In grains of 100 nm, whose walls scatter every phonon, it is 0.38 W/(m K), or 93% as much. That includes 0.15 W/(m K) of tunnelling, which was calculated again with the walls' scattering added to the modes' widths. Of the heat in those grains, tunnelling aside, half is carried below 28 cm⁻¹ and nine tenths below 68, and the lowest three branches carry 65%. With tunnelling, the conductivity within such a grain is 0.35 W/(m K) along a, 0.35 along b and 0.44 along c. Tunnelling isn't calculated again for the mean values without four-phonon scattering and with one isotope of each element, but is held at 0.15 W/(m K).", "By the fitted force constants, the lowest optical mode at Γ is 28 cm⁻¹, with 53% of its kinetic energy on Cs (53% on Cs2), 31% on Cl (31% on Cl2) and 16% on Co; and the lowest mode of the waves that double the cell, at q = (1/2, 1/2, 0), is 25 cm⁻¹, with 50% of its kinetic energy on Cs (50% on Cs2), 34% on Cl (30% on Cl2) and 16% on Co. Under 40 cm⁻¹ the fit can be off by tens of cm⁻¹, and can hide a weak instability. A mode can be low because its atoms are heavy, so these shares needn't show which atom is held most loosely.", "At 300 K its phonons are strongly damped. Heat then also shifts their frequencies, which is left out, and can change the value by a third or more.", "A separate calculation of its harmonic spectrum, by frozen waves, found no imaginary mode at its own wavevectors.", "The remaining notes are on the crystal's structure and ground state.", "The magnetic order is undecided, since the lowest states are too close to rank with confidence.", "The gap depends on the order: in r²SCAN+U+rVV10 and on the same k-points, another state, with opposed spins and no net moment, has a gap that is 0.09 eV wider."]}, "run_times": {"this_property": ["Drawing of randomly displaced supercells: 2 s on 4 vCPUs (AMD EPYC).", "r²SCAN+U+rVV10 single point, 70 runs (spin-polarised): from 19 s (54 atoms, 2 k-points) to 1.7 min (90 atoms, 4 k-points) on 16 vCPUs (AMD EPYC), summing to 54 min.", "PBEsol+U single point, 5 runs (18 atoms, spin-polarised): from 11 s (2×2×2 k-mesh, light settings) to 26 s (75 k-points) on 4 vCPUs (AMD EPYC), summing to 78 s.", "PBEsol+U search for the lowest filling of the orbitals, 2 runs (18 atoms, 9 k-points, spin-polarised, light settings): 13 to 47 s each on 4 vCPUs (AMD EPYC).", "PBEsol+U relaxation (18 atoms, 16 k-points, spin-polarised, 5 steps): 28 s on 4 vCPUs (AMD EPYC).", "PBEsol+U single point with band energies, 3 runs (18 atoms, 75 k-points, spin-polarised): from 16 s (bands at 22 k-points) to 22 s (bands at 37 k-points) on 16 vCPUs (AMD EPYC), summing to 56 s.", "PBEsol+U DFPT permittivity and Born charges with their ground state (18 atoms, 3×3×3 k-mesh, further k-points of its own for the field's response, spin-polarised): 56 s on 16 vCPUs (AMD EPYC).", "phono3py and FourPhonon, phonon Boltzmann transport with three-phonon scattering and randomly sampled four-phonon processes, after a fit of force constants to given forces (18 atoms, 490 three-phonon q-points): 3.4 min on 16 vCPUs (AMD EPYC).", "Together these used 16 vCPU-hours."]}}